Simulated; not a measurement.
{"formula": "Cu2O(SeO3)", "space_group": "P2_13", "property": "band gap", "method": {"name": "HSE06, without phonons or spin–orbit coupling", "program": "dft", "known_error": "In our tests on nine magnetic oxides of copper, HSE06's gap was always wider than the measured one, by 1.4 eV on average."}, "notes": ["HSE06's band edges were sought on its k-mesh, at points where the ground state's bands lie at or near their edges, and where its own levels pointed to a narrower gap. So a place that symmetry doesn't fix is usually taken from those bands, and is only rough.", "Excitations within a partly filled d shell can absorb light far below this gap.", "Coordinates of k are in the reciprocal axes of the conventional cell.", "The remaining notes are on the crystal's structure and ground state.", "A real form can lie above another if it is made at high pressure or temperature. DFT can also misrank two forms, as r²SCAN puts rutile above anatase, and hcp Co above bcc.", "r²SCAN binds monovalent Cu in oxides too weakly against divalent Cu and the metal, by about 0.1 eV for each Cu atom in our test against measurement. So it makes Cu₂O unstable against CuO and Cu, though the real one is stable.", "r²SCAN can choose the wrong magnetic order, or give one to a crystal that really has none."], "caution": "The crystal's structure or ground state is in some doubt; see the notes after the results.", "values": {"band_gap_eV": 3.64, "gap_type": "direct", "valence_top_at": "near k = (0.17, 0.17, 0.17)", "conduction_bottom_at": "near k = (0.17, 0.17, 0.17)", "least_direct_gap_eV": 3.64, "sizes_of_the_largest_moments_within_atomic_spheres_μB": {"Cu": 0.74, "O": 0.13}}, "measured": ["The measured optical gap is about 2.5 eV, the onset of charge-transfer excitations, at 15 K, by spectroscopic ellipsometry, on a single crystal, taken here to be of the form with space group P2_13 (Versteeg et al., arXiv:1605.01900, 2016).", "A measured optical gap includes the effect of vibrations, which usually narrow it, by as much as 1 eV in the widest gaps. The exciton's binding lowers it too, and only some calculations include that. It can lie above a calculated one where the gap is indirect or forbidden, or where it is read from a Tauc plot, which depends on the kind of transition that is assumed.", "Measured: band gap 2.5 eV (cubic chiral, single crystal, 15 K, spectroscopic ellipsometry).", "Measured: ordered moment 0.61 μB (for Cu, total ordered moment per Cu, two-sublattice ferrimagnetic model, neutron powder diffraction)."], "structure": {"cell": {"a": 8.927}, "sites": [["Cu", "4a", 0.3641, 0.3641, 0.3641], ["Cu", "12b", 0.1173, 0.3768, 0.1263], ["Se", "4a", 0.0388, 0.0388, 0.0388], ["Se", "4a", 0.7917, 0.7917, 0.7917], ["O", "4a", 0.2396, 0.2396, 0.2396], ["O", "4a", 0.4872, 0.4872, 0.4872], ["O", "12b", 0.0176, 0.2832, 0.7317], ["O", "12b", 0.0199, 0.7194, 0.438]], "relaxed_in": "r²SCAN", "starting_structure": "a calculated one from the Materials Project"}, "ground_state": {"method": "r²SCAN", "program": "dft", "energy_above_hull_meV_per_atom": 8, "band_gap_eV": 1.29, "magnetic_order": "ferrimagnetic"}, "notes_on_the_results": {"notes": ["Both edges belong to the majority spin.", "The conduction bands are as low at M, to within 0.01 eV.", "The remaining notes are on the crystal's structure and ground state.", "The crystal lies 8 meV per atom above another structure of this formula, one from the Materials Project in space group P2_1/c."]}, "run_times": {"this_property": ["HSE06 single point with band energies (56 atoms, 2×2×2 k-mesh, bands at 3 k-points, spin-polarised): 98 s on 32 vCPUs (AMD EPYC)."]}}